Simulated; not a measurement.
{"formula": "Rb3Li2YF9", "space_group": "P-3m1", "property": "band gap", "method": {"name": "HSE06, without phonons or spin–orbit coupling", "program": "dft", "known_error": "In our tests HSE06 and r²SCAN disagreed on which magnets are half-metals, as on Co₂MnSi and Co₂FeSi, and we have no test of one spin's gap against measurement."}, "notes": ["HSE06 exaggerates a metal's splitting of the spins, and can make a half-metal of one that really has no such gap, or no moments.", "The calculation keeps the crystal's symmetry, so it could miss a gap that needs orbitals or charges to order, or atoms to pair.", "The remaining notes are on the crystal's structure and ground state.", "r²SCAN can give a metal moments that are too large, or that the real one lacks, and can choose the wrong order."], "caution": "The crystal's structure or ground state is in some doubt; see the notes after the results.", "values": {"band_gap_eV": 0.0, "gap_of_one_spin_eV": 9.71, "sizes_of_the_largest_moments_within_atomic_spheres_μB": {"F": 0.34}}, "structure": {"cell": {"a": 5.888, "c": 7.514}, "sites": [["Rb", "1a", 0, 0, 0], ["Rb", "2d", "1/3", "2/3", 0.3073], ["Li", "2d", "1/3", "2/3", 0.8097], ["Y", "1b", 0, 0, 0.5], ["F", "3e", 0.5, 0, 0], ["F", "6i", 0.171, 0.829, 0.6696]], "relaxed_in": "r²SCAN", "starting_structure": "a calculated one from the Alexandria database"}, "ground_state": {"method": "r²SCAN", "program": "dft", "energy_above_hull_meV_per_atom": 63, "band_gap_eV": 0.0, "magnetic_order": "ferromagnetic", "kind_of_order_is_decided_in_this_method": false}, "notes_on_the_results": {"notes": ["It is a half-metal in HSE06: the majority spin has a gap of 9.71 eV, with the Fermi level about 1.7 eV above the gap's lower edge.", "In r²SCAN it is a half-metal too.", "The remaining notes are on the crystal's structure and ground state.", "The magnetic order is undecided, since the lowest states are too close to rank with confidence.", "The ground state's Fermi level lies about 0.2 eV below a gap of about 7.8 eV, with 1 hole between them for every 15 atoms. The crystal's carriers and moments are those of holes in its anions' p bands. A functional without exact exchange spreads such holes too far, and so can a hybrid on the same symmetric structure. A real crystal would probably trap them, on single anions or in bonds between two, and not be a magnetic metal."]}, "run_times": {"this_property": ["HSE06 single point with band energies (15 atoms, 100 k-points, bands at 4 k-points, spin-polarised): 2.3 min on 16 vCPUs (Intel Xeon)."]}}